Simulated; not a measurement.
{"formula": "La3YO6", "space_group": "R-3", "property": "barrier to an ion's migration", "of": {"ion": "O", "charge": -2, "mechanism": "vacancy", "path": "the easiest"}, "method": {"name": "r²SCAN in a supercell, on paths from nudged elastic bands in the learned potential PET-MAD", "program": "The DFT code, with UPET 0.3.1 and ASE 3.30 for the paths", "known_error": "For doubly charged ions in crystals without moments we have compared only four barriers with measurements, which plain r²SCAN missed by 0.1 to 0.3 eV, three of them too low."}, "notes": ["The barrier is the least energy, above the lowest form of one isolated vacancy, at which the hops that were found join into an endless path. The energy to make the vacancy, its binding to other defects, and zero-point motion are left out.", "The supercell has 60 atoms and repeats every 10.1 Å, with the crystal's lattice held. The vacancy is made by removing O²⁻, against a uniform background charge, so no polaron goes with it.", "The potential's own figures come from structures that the learned potential PET-MAD relaxed and DFT didn't. The potential was trained on r²SCAN, and has no notion of charge.", "Within one search, any second potential only recalculates the energies, with no atom moved, and its figures aren't given here.", "An element's sites are numbered in the order in which the structure lists them.", "The search follows a limited number of forms and hops, and can miss a lower path.", "Fixed settings of the search for hops, unless a run says otherwise: BFGS relaxes the defect's forms to 0.015 eV/Å or for 150 steps, whichever comes first. Each hop is first relaxed halfway along, in up to 5 of the roomiest ways past the atoms in between. Only hops that may bear on a barrier, and a few more, get a band, by one of those ways. Another way gets one only if its middle lies below that band's top, so a lower way can be missed. A band starts with 5 to 9 images between its ends, and has springs of 1 eV/Å² and the improved tangent. FIRE moves it to 0.3 eV/Å or for 25 steps, and then, with its top image climbing and looser limits for the others, to 0.04 eV/Å or for 80 steps. A band that passes a resting place is split there. A top image that hasn't settled is then moved on its own, by BFGS. A hop is given up if its ends relax to other places, if over 0.12 eV/Å is left on its top image, or if an atom jumps over 2.2 Å between images. In a larger cell BFGS relaxes each form and saddle to 0.01 eV/Å or for 110 steps, with a saddle kept from moving along its unstable mode, or along its band if none is found. It counts as lost there if its fastest atom's distance to one of its 4 nearest neighbours changes by over 0.3 Å. Any band still running 120 minutes into the search is stopped, and so is any relaxation at 180 minutes.", "Fixed settings of the denser bands in PET-MAD: up to 12 hops that still have no saddle, and may decide the easiest path or the barrier that was asked for, get such bands from two starts, and keep the lower. Those have 7 to 35 images between their ends, whatever number the run has set, and springs of 5 eV/Å². FIRE moves them whole for up to 250 steps, and only then do their top images climb, by BFGS. They are given up 220 minutes into the search, and in this potential the search's other two limits on time are 180 minutes longer than usual.", "Fixed settings of DFT's correction of a hop: it takes up to 10 quasi-Newton steps, which start from the potential's force constants and move no atom over 0.2 Å. They end once the next is predicted to change the energy by under 0.02 eV, or 0.06 after the last that is allowed, and that change is added. A saddle whose first forces reach 0.15 eV/Å (rms) is also tested by a step off it, if any step is left.", "The remaining notes are on the crystal's structure and ground state.", "The gap in r²SCAN is typically 20 to 30% too narrow, by our tests."], "caution": "Some of these results are doubtful; see the notes after them.", "structure": {"cell": {"a": 10.145, "c": 11.787}, "sites": [["La", "18f", 0.0384, 0.2661, 0.2089], ["Y", "3a", 0, 0, 0], ["Y", "3b", 0, 0, 0.5], ["O", "18f", 0.0274, 0.1845, 0.8776], ["O", "18f", 0.0303, 0.2121, 0.4056]], "relaxed_in": "r²SCAN", "starting_structure": "a calculated one from the Alexandria database"}, "values": {"barrier_eV": 0.76, "path_crosses_the_crystal": "in all three directions", "hops_calculated_in_DFT": [{"between": "O1 and O1", "length_Å": 3.37, "saddle_above_the_lowest_form_eV": 0.48}, {"between": "O2 and O2", "length_Å": 3.49, "direction": "in the ab plane", "saddle_above_the_lowest_form_eV": 0.68}, {"between": "O2 and O1", "length_Å": 3.1, "saddle_above_the_lowest_form_eV": 0.76}], "energy_above_the_lowest_form_eV": {"O2": 0.0, "O1": 0.06}, "neighbours_of_the_moving_ion": {"at_the_limiting_saddle": "2 La at 2.28 to 2.31 Å, 2 more La at 2.86 Å and 5 O at 3.01 to 3.52 Å", "nearest_other_atom_there": "O at 3.72 Å", "nearest_La_there_had_they_not_moved": "2.04 to 2.17 Å", "nearest_La_when_it_is_on_its_lattice_site": "3 at 2.40 to 2.47 Å"}, "by_the_learned_potential_alone": {"barrier_without_size_correction_eV": null, "energies_along_the_limiting_hop_without_size_correction_eV": [0.0, 0.56, 1.14, 1.3, 1.22, 0.7, 0.16], "limiting_hop_bows_by_Å": 0.7}}, "ground_state": {"method": "r²SCAN", "program": "dft", "energy_above_hull_meV_per_atom": 4, "magnetic_order": "none"}, "notes_on_the_results": {"notes": ["As the potential relaxes it in this supercell, without DFT, the vacancy is lowest at O2. It is 0.15 eV higher at O1.", "The path that was followed crosses the crystal in the ab plane. With other hops, which only the potential followed here and puts no higher than the limiting one, a path crosses the crystal in all three directions.", "The barrier isn't corrected for the strain between the defect and its periodic copies, which is often worth 0.1 eV. The potential's correction, from a cell of 180 atoms (15.6 Å), wasn't applied, since the potential misses r²SCAN's energy for a form or saddle here by over 0.2 eV. With the larger cell's energies, the potential's own barrier would go from 1.30 to 0.88 eV. No elastic band was run there, and its forms and saddles were only relaxed again, so one of them may have turned into another. By a sum over point charges, the charge's interaction with its copies makes the barrier too high by about 0.5 eV divided by the static permittivity, which wasn't calculated.", "On the potential's vacancy and saddle, r²SCAN found forces of 0.55 eV/Å (rms). Relaxing them in r²SCAN moved atoms by up to 0.17 Å. That took 3 steps for the vacancy and 2 steps for the saddle.", "Of 14 candidate hops, the potential has a finished band for 9. With no correction for the cell's size, it has the limiting hop's top at 1.30 eV. The lowest hops that this calculation left to the potential are one from O2 to O2, of 3.00 Å, with its top at 1.19 eV; one from O1 to O1, of 3.03 Å along ⟨1 −2 0⟩, at 1.42 eV; one from O2 to O2, of 3.13 Å, at 1.62 eV. Those with no finished band include one from O2 to O1, of 3.84 Å, whose roughly relaxed middle lies at 1.90 eV.", "Joining hops into one network in all three directions takes 0.76 eV, by a calculation that rests partly on structures which only the potential relaxed.", "The potential's own barrier has no value, since the top of a hop that may decide the barrier changes from 1.30 to 0.88 eV between supercells of 60 and 180 atoms. Taken as they stand, its energies give 1.30 eV in this supercell.", "The remaining notes are on the crystal's structure and ground state.", "Learned potentials relaxed some other structures of this formula and put them higher, and DFT didn't calculate them, so one may still be lower."]}, "run_times": {"this_property": ["The learned potential PET-MAD, relaxations and nudged elastic bands for a vacancy's hops, then single points of the smaller cell in PET-OMat (59 atoms, at least 9 paths, minima and saddles relaxed again with 179 atoms): 6.0 min on 16 vCPUs (AMD EPYC).", "The learned potential PET-MAD, finite-difference Hessian to precondition DFT's steps, 5 runs (59 atoms): 38 to 67 s each on 4 vCPUs (AMD EPYC), summing to 3.8 min.", "r²SCAN single point, 20 runs (59 atoms, 1 k-point, charged cell): 17 to 22 s each on 4 vCPUs (AMD EPYC), summing to 6.8 min.", "Together these used 2.3 vCPU-hours."]}}